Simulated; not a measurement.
{"formula": "Cd3BeS4", "space_group": "I-42m", "property": "surface energy and band edges", "of": {"face": "(1 1 0)", "terminations": ["S, with 2 Cd at 0.25 Å beneath it as cut", "CdBeS2, with S at 1.74 Å beneath it as cut"]}, "method": {"name": "r²SCAN on a slab, with HSE06 for the band edges that are marked so", "program": "dft", "known_error": "In our tests on ten faces, ionisation energies were on average 0.4 eV off in HSE06 and 0.8 in r²SCAN, and up to 1.1 and 1.7 too low (MgO), and seven faces' affinities 0.3 and 0.4 eV off on average, and up to 0.9 and 1.2; the surface energy is untested."}, "notes": ["The band edges are the crystal's own, and leave out the face's states in the gap, which either side may hold.", "The cut breaks 6.8 Cd–S (2.53 to 2.56 Å) and 2.3 Be–S (2.14 Å) bonds per nm², for the two new faces together.", "The slab's two sides differ, so its energy and stress are their means, and any pair of numbers is in the order of the terminations.", "The slab is bare and stoichiometric. A learned potential (PET-OMat) chose its cut and starting positions, from which r²SCAN relaxed it, with its middle held. A reconstruction may have been missed.", "The remaining notes are on the crystal's structure and ground state.", "The gap in r²SCAN is typically 20 to 30% too narrow, by our tests."], "values": {"mean_surface_energy_J_per_m2": 0.5, "ionisation_energy_eV": [6.27, 6.44], "electron_affinity_eV": [4.12, 4.29], "ionisation_energy_hse06_eV": [6.62, 6.8], "electron_affinity_hse06_eV": [3.92, 4.1], "filled_surface_states_above_valence_top_eV": 0.14, "mean_tensile_surface_stress_averaged_over_directions_N_per_m": 0.2, "outer_atoms_move_out_from_slab_middle_A": [{"S": 0.08}, {"Cd": -0.38, "Be": -0.46, "S": 0.15}]}, "structure": {"cell": {"a": 5.634, "c": 11.119}, "sites": [["Cd", "2a", 0, 0, 0], ["Cd", "4d", 0, 0.5, 0.25], ["Be", "2b", 0, 0, 0.5], ["S", "8i", 0.2186, 0.2186, 0.3887]], "relaxed_in": "r²SCAN", "starting_structure": "a calculated one from the Alexandria database", "slab": {"atoms": 40, "thickness_A": 19.9, "surface_cell": {"a": 6.84, "b": 6.84, "gamma": 108.8}}}, "ground_state": {"method": "r²SCAN", "program": "dft", "energy_above_hull_meV_per_atom": 32, "magnetic_order": "none"}, "run_times": {"this_property": ["The learned potential PET-OMat, first guess at the structure, which DFT may not use (8 atoms): 8 s on 4 vCPUs (Intel Xeon).", "The learned potential PET-OMat, screening and relaxations of candidate slabs, 3 runs (at most 128 atoms): from 50 s (1 face) to 5.0 min (13 faces) on 16 vCPUs (AMD EPYC), summing to 6.9 min.", "r²SCAN relaxation in a fixed cell, 5 runs (cell with vacuum): from 14 s (24 atoms, 9 k-points, 5 steps) to 50 s (72 atoms, 6 k-points, 5 steps) on 16 vCPUs (AMD EPYC), summing to 2.2 min.", "r²SCAN relaxation in a fixed cell (24 atoms, 9 k-points, cell with vacuum, 4 steps): 82 s on 4 vCPUs (Intel Xeon Platinum 8375C).", "r²SCAN single point, 10 runs: from 5 s (8 atoms, 63 k-points) to 79 s (48 atoms, 8 k-points, cell with vacuum) on 4 vCPUs, summing to 4.9 min.", "r²SCAN single point, 3 runs (cell with vacuum): from 13 s (40 atoms, 9 k-points) to 38 s (72 atoms, 8 k-points) on 16 vCPUs (AMD EPYC), summing to 70 s.", "r²SCAN single point with band energies, 3 runs (cell with vacuum): from 30 s (40 atoms, 9 k-points, bands at 13 k-points) to 1.9 min (72 atoms, 8 k-points, bands at 18 k-points) on 16 vCPUs (AMD EPYC), summing to 3.0 min.", "r²SCAN single point with band energies (8 atoms, 75 k-points, bands at 1 k-point): 8 s on 4 vCPUs (AMD EPYC).", "HSE06 single point with band energies (8 atoms, 75 k-points, bands at 2 k-points): 17 s on 16 vCPUs (AMD EPYC).", "HSE06 single point, 3 runs (cell with vacuum): from 28 s (24 atoms, 4 k-points) to 1.7 min (48 atoms, 3 k-points) on 16 vCPUs (AMD EPYC), summing to 2.9 min.", "Together these used 4.8 vCPU-hours.", "These runs were for 3 cuts of its faces together."]}}